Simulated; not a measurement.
{"formula": "CaRh3SnSi", "space_group": "P-6m2", "property": "Mössbauer parameters", "of": {"nucleus": "119Sn"}, "method": {"name": "r²SCAN", "program": "dft", "known_error": "In our tests its isomer shifts missed 27 measured ones by 0.12 mm/s on average, and its splittings were typically a quarter off, and too large for tin(II)."}, "notes": ["The parameters are for atoms at rest. Velocities are for the γ ray of 23.87 keV. The splitting has the sign of eQVzz, for the excited level's tabulated quadrupole moment Q of −132 mb (Stone, IAEA, INDC(NDS)-0833, 2021).", "The isomer shift is against CaSnO₃ or SnO₂, from the density at the nucleus by a straight line that is fitted to the measured shifts of 27 sites. How well it ranks similar crystals hasn't been tested.", "Spin–orbit coupling is left out, which can move the gradients at and beside Sn. In our tests it moved some heavy elements' by next to nothing, and Bi's in Bi₂Se₃ by over half."], "values": {"sites": {"Sn": {"isomer_shift_mm_per_s": 1.67, "quadrupole_splitting_mm_per_s": 0.95, "Vzz_1e21_V_per_m2": -11.5, "asymmetry": 0, "Vzz_axis": "along c"}}}, "structure": {"cell": {"a": 5.77, "c": 3.76}, "sites": [["Ca", "1a", 0, 0, 0], ["Rh", "3k", 0.5107, 0.4893, 0.5], ["Sn", "1c", "1/3", "2/3", 0], ["Si", "1e", "2/3", "1/3", 0]], "relaxed_in": "r²SCAN", "starting_structure": "a calculated one from the Open Quantum Materials Database"}, "ground_state": {"method": "r²SCAN", "program": "dft", "energy_above_hull_meV_per_atom": 73, "magnetic_order": "none"}, "notes_on_the_results": {"notes": ["By Löwdin's projections, Sn's valence shell holds 1.32 s and 2.78 p electrons, of which the p orbital along the axis of Vzz holds 0.95 electrons, and the two across it 0.92 each on average. These counts move charge from anions to cations, so they compare only between sites with like neighbours, and to about 0.03 electron. In our tests an imbalance of under 0.2 electron followed the gradient poorly. In a few test crystals an s electron was worth about +3.6 mm/s of shift, and a p electron −0.4."]}, "run_times": {"this_property": ["r²SCAN single point with electric field gradients, 2 runs (6 atoms): 21 s (2,057 k-points) and 43 s (4,312 k-points) on 4 vCPUs (AMD EPYC).", "r²SCAN single point (6 atoms, 1,053 k-points): 22 s on 4 vCPUs (AMD EPYC).", "Together these used 5.7 vCPU-minutes."]}}